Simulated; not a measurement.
{"formula": "Ba3Y2O5F2", "space_group": "I4/mmm", "property": "band gap under pressure", "method": {"name": "r²SCAN, from cells of slightly less and more volume with the shape and atoms relaxed, at 0 K", "program": "dft", "known_error": "In our tests of r²SCAN on nine mostly stiff crystals without moments, the gap's dE/d ln V was on average 1.0 eV from the measured one and its dE/dP 7 meV per GPa, though a soft crystal's error per GPa can be many times that."}, "notes": ["The remaining notes are on the crystal's structure and ground state.", "The gap in r²SCAN is typically 20 to 30% too narrow, by our tests."], "caution": "Some of these results are doubtful; see the notes after them.", "values": {"gap_slope_with_pressure_meV_per_GPa": null, "gap_slope_with_log_volume_eV": null, "least_direct_gap_slope_with_log_volume_eV": null, "hydrostatic_bulk_modulus_GPa": 92.0}, "structure": {"cell": {"a": 4.399, "c": 22.491}, "sites": [["Ba", "2a", 0, 0, 0], ["Ba", "4e", 0, 0, 0.1765], ["Y", "4e", 0, 0, 0.4043], ["O", "2b", 0, 0, 0.5], ["O", "8g", 0, 0.5, 0.1075], ["F", "4e", 0, 0, 0.2947]], "relaxed_in": "r²SCAN", "starting_structure": "a calculated one, made by putting other elements into a structure from the Materials Project or the Crystallography Open Database and relaxing it with the learned potential PET-OMat"}, "ground_state": {"method": "r²SCAN", "program": "dft", "energy_above_hull_meV_per_atom": 21, "band_gap_eV": 4.27, "magnetic_order": "none"}, "notes_on_the_results": {"notes": ["With 2% less and more volume (steps of 0.02 in ln V), and the shape and atoms relaxed, the pressure changes by +1.93 and −1.75 GPa, which is a bulk modulus of 92.0 GPa. Each 1% of volume changes a by 0.32% and c by 0.37%.", "The r²SCAN gap changes by +30 meV when squeezed and by −48 meV when stretched. Those make no single slope. The squeezed side alone gives a dE/d ln V of −1.49 eV and the stretched side −2.41, and neither counts as a result.", "The least direct gap changes by +25 meV when squeezed and by −48 meV when stretched. Those make no single slope. The squeezed side alone gives a dE/d ln V of −1.26 eV and the stretched side −2.39, and neither counts as a result."]}, "run_times": {"this_property": ["r²SCAN relaxation in a fixed cell, 5 runs (12 atoms, 243 k-points): from 10 s to 15 s (both of those: 5 steps) on 16 vCPUs (AMD EPYC), summing to 57 s.", "r²SCAN single point with band energies, 3 runs (12 atoms, 49 k-points, bands at 27 k-points): 12 to 13 s each on 4 vCPUs (AMD EPYC), summing to 37 s.", "Together these used 18 vCPU-minutes."]}}